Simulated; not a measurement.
{"formula": "Sr3Cu2Fe2O5Se2", "space_group": "I4/mmm", "property": "Bader charges", "method": {"name": "r²SCAN, with Bader's analysis of the density", "program": "our DFT code", "known_error": "In our tests on over 100 crystals, our DFT code's and VASP's mean charges of an element differed by 0.01 e in the median, and by about 0.3 e at most, in perchlorates, where our DFT code's match a calculation with all the electrons."}, "notes": ["Sites are numbered by element in the order of the structure's list, and are given only where an element's atoms differ by 0.05 e or more.", "A Bader charge is not an oxidation state: in a salt it's usually smaller, and in an alloy it also counts how the atoms share the space.", "Our own script averages the atoms' charges, and gives any maximum of the density on a bond between two like atoms of a non-metal or metalloid to those atoms.", "The remaining notes are on the crystal's structure and ground state.", "r²SCAN can choose the wrong magnetic order, or give one to a crystal that really has none."], "caution": "The crystal's structure or ground state is in some doubt; see the notes after the results.", "values": {"mean_charges_e": {"Sr": 1.57, "Cu": 0.35, "Fe": 1.72, "O": -1.34, "Se": -1.08}, "charges_of_unlike_sites_e": {"Sr1": 1.64, "Sr2": 1.54, "O1": -1.29, "O2": -1.35}, "mean_basin_volumes_Å3": {"Sr": 16.4, "Cu": 13.3, "Fe": 8.4, "O": 13.1, "Se": 26.2}}, "structure": {"cell": {"a": 3.943, "c": 27.144}, "sites": [["Sr", "2a", 0, 0, 0], ["Sr", "4e", 0, 0, 0.1367], ["Cu", "4d", 0, 0.5, 0.25], ["Fe", "4e", 0, 0, 0.4311], ["O", "2b", 0, 0, 0.5], ["O", "8g", 0, 0.5, 0.0783], ["Se", "4e", 0, 0, 0.3064]], "relaxed_in": "r²SCAN", "starting_structure": "a calculated one from the Materials Project"}, "ground_state": {"method": "r²SCAN", "program": "our DFT code", "energy_above_hull_meV_per_atom": 0, "magnetic_order": "antiferromagnetic"}, "notes_on_the_results": {"notes": ["The remaining notes are on the crystal's structure and ground state.", "Without a U, the gap in r²SCAN of a compound with moments on an open d shell can be several times too narrow."]}, "run_times": {"this_property": ["Our DFT code, r²SCAN single point with Bader charges (28 atoms, 100 k-points, spin-polarised): 79 s on 16 vCPUs (Intel Xeon)."]}}